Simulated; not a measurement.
{"formula": "Yb2Ni12P7", "space_group": "P-6", "property": "optical response and colour of a metal", "method": {"name": "r²SCAN", "program": "dft", "known_error": "In our tests on 21 metals, its reflectance near 633 nm missed the measured one by 4 percentage points in the median, but by 19 to 28 in copper, TiN and AuAl₂, and in an earlier test by 38 in VN."}, "notes": ["The spectrum is that of independent particles, without local fields or spin–orbit coupling. The free electrons' damping isn't calculated, but taken as 0.1 eV. The transitions between bands are smeared by 0.1 eV, and their lifetimes, which would smooth peaks and dips, are left out.", "A reflectance is a flat surface's at normal incidence, and the colour is that of its mirror reflection in daylight. They and ε are means over polarisations. The film is free-standing and has that mean ε, and the sunlight is AM1.5G. The sphere is far smaller than the wavelength, and a value for a range is a mean over photon energy.", "Correlation, which makes the electrons of a narrow f band heavier, is left out, so the real plasma energies are probably lower. r²SCAN misplaces the f levels of Yb, so the transitions from or to them are unreliable.", "The lowest plasmon is taken as the first energy at which ε₁ rises through zero with an ε₂ under 2, or under 5 if that zero is sharp. The strongest peak of energy loss can lie far higher. Over 8 eV ε₁ often grazes zero, so the plasmon can be many eV wide, and another zero could have counted. Its energy hasn't been tested against measurement.", "The remaining notes are on the crystal's structure and ground state.", "r²SCAN binds trivalent Yb too weakly, by about 0.6 eV for each Yb atom beyond its usual error, and divalent YbCl₂ by 0.4, in our tests against measurement. It also puts Yb's filled 4f levels too high, which narrows the gap of a compound of divalent Yb or closes it."], "structure": {"cell": {"a": 8.985, "c": 3.629}, "sites": [["Yb", "1a", 0, 0, 0], ["Yb", "1d", "1/3", "2/3", 0.5], ["Ni", "3j", 0.0981, 0.3921, 0], ["Ni", "3j", 0.3925, 0.2136, 0], ["Ni", "3k", 0.0483, 0.7636, 0.5], ["Ni", "3k", 0.544, 0.1187, 0.5], ["P", "1e", "2/3", "1/3", 0], ["P", "3j", 0.0773, 0.6292, 0], ["P", "3k", 0.2604, 0.0395, 0.5]], "relaxed_in": "r²SCAN", "starting_structure": "a calculated one from the Materials Project"}, "values": {"unscreened_plasma_energy_of_free_electrons_eV": 2.26, "least_unscreened_plasma_energy_over_polarisations_eV": 1.76, "polarisation_of_plasmon_and_onset": "along c", "lowest_plasmon_eV": 19.51, "interband_onset_eV": null, "reflectance_percent": {"450 nm": 40, "550 nm": 48, "633 nm": 52, "650 nm": 53}, "permittivity_at_633_nm": {"ε1": -2.3, "ε2": 15}, "interband_ε2": {"0.5 eV": 83, "0.75 eV": 47, "1 eV": 36, "1.25 eV": 28, "1.5 eV": 19, "2 eV": 15, "3 eV": 9.4, "5 eV": 7.2}, "plasmonic_quality_−ε1/ε2_at_633_nm": 0.15, "colour_CIELAB": {"L*": 75, "a*": 0, "b*": 9, "C*": 9}, "sunlight_absorbed_by_an_opaque_piece_percent": 45, "daylight_through_a_10_nm_film_percent": 33, "width_of_hyperbolic_range_eV": 0.0, "absorption_of_a_small_sphere_in_water_um2_per_um3": {"400 to 700 nm": 20, "700 to 1350 nm": 6.3}, "mean_interband_ε2_from_800_to_2500_nm": 38}, "ground_state": {"method": "r²SCAN", "program": "dft", "energy_above_hull_meV_per_atom": 0, "magnetic_order": "none"}, "notes_on_the_results": {"notes": ["The free electrons' plasma energy is 2.26 eV (1.8 across c and 3.0 along c). The plasmon is given for light polarised along c, where the crystal conducts best. That polarisation's ε₁ first rises through zero at 1.60 eV, but with an ε₂ of 13 that is too damped to count as a plasmon. The lowest zero that is sharp, or has little loss, is the plasmon at 19.51 eV.", "For light polarised along c, the ε₂ of the transitions between bands is already over 1 at 0.3 eV, the lowest energy that is looked at, so no onset is given. A clear window, in which it stays under 1 just above the plasmon, is looked for only where the plasmon lies under 5 eV.", "At 633 nm, by axis, ε is −4.6 + 17i across c and 2.4 + 12i along c. Depending on the polarisation, it reflects 57% across c and 43% along c, a contrast of 14 points.", "The absorption of a small sphere of it in water has no strong, clear peak between 0.5 and 5 eV, but rises to 49 μm² per μm³ by 5 eV. The sphere's plasmon needs ε₁ near −3.5 and a small ε₂.", "From 1.60 eV to 2.74 eV, ε₁ is negative for one polarisation and positive for another, and that is the widest of several such stretches. But to count as hyperbolic it has to be larger in size than ε₂ in both, and no such range is 0.05 eV wide. Within that stretch it comes nearest at 2.00 eV, where ε is −4.2 + 16i across c and 2.9 + 13i along c."]}, "run_times": {"this_property": ["r²SCAN single point with independent-particle optics (21 atoms, 300 k-points, 304 bands, k·p interpolation between the k-points): 97 s on 16 vCPUs (AMD EPYC)."]}}